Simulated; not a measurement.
{"formula": "Mo2Rh3Zn", "space_group": "P4/mmm", "property": "Bader charges", "method": {"name": "r²SCAN, with Bader's analysis of the density", "program": "our DFT code", "known_error": "In our tests on over 100 crystals, our DFT code's and VASP's mean charges of an element differed by 0.01 e in the median, and by about 0.3 e at most, in perchlorates, where our DFT code's match a calculation with all the electrons."}, "notes": ["Sites are numbered by element in the order of the structure's list, and are given only where an element's atoms differ by 0.05 e or more.", "A Bader charge is not an oxidation state: in a salt it's usually smaller, and in an alloy it also counts how the atoms share the space.", "Our own script averages the atoms' charges, and gives any maximum of the density on a bond between two like atoms of a non-metal or metalloid to those atoms.", "Electrons between the atoms, as in an electride, count as an atom's unless the density has a maximum there."], "structure": {"cell": {"a": 2.775, "c": 10.999}, "sites": [["Mo", "2g", 0, 0, 0.1751], ["Rh", "1c", 0.5, 0.5, 0], ["Rh", "2h", 0.5, 0.5, 0.3407], ["Zn", "1b", 0, 0, 0.5]], "relaxed_in": "r²SCAN", "starting_structure": "a calculated one from the Alexandria database"}, "values": {"mean_charges_e": {"Mo": 0.75, "Rh": -0.62, "Zn": 0.36}, "charges_of_unlike_sites_e": {"Rh1": -0.7, "Rh2": -0.58}, "mean_basin_volumes_Å3": {"Mo": 13.3, "Rh": 15.7, "Zn": 10.9}}, "ground_state": {"method": "r²SCAN", "program": "our DFT code", "energy_above_hull_meV_per_atom": 6, "magnetic_order": "none"}, "run_times": {"this_property": ["Our DFT code, r²SCAN single point with Bader charges (6 atoms, 972 k-points): 19 s on 4 vCPUs (AMD EPYC)."]}}